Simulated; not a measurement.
{"formula": "In3Te4", "space_group": "R-3m", "property": "core-level shift in X-ray photoemission", "of": {"line": "In 3d", "reference": "indium, in space group 139"}, "method": {"name": "r²SCAN without spin–orbit coupling, with a core electron lifted to the Fermi level on one atom in a supercell of 112 atoms, and the valence electrons relaxed (ΔSCF). Our own script subtracts the reference crystal's result", "program": "VASP 6.6.1", "known_error": "In our tests on 43 lines of metals it missed the measured shifts by 0.3 eV on average, and Pd's and Pt's in intermetallics were about 0.6 too high."}, "notes": ["The sites of In are numbered as the structure lists them, and a value without a site is the mean over its atoms.", "A positive shift is a higher binding energy than the reference's. The initial-state part is from the level's depth in the ground state, and the screening part is positive where the hole is screened less well than in the reference. Satellites, vibrations and surfaces are left out.", "The level's depth is from the crystal's own cell, and the screening part from two runs of the supercell with the same settings, with the hole and without. There the hole's atom is a species of its own, and the others may have softer PAW files.", "The reference was calculated at its measured structure."], "structure": {"cell": {"a": 4.279, "c": 41.023}, "sites": [["In", "3a", 0, 0, 0], ["In", "6c", 0, 0, 0.4257], ["Te", "6c", 0, 0, 0.1279], ["Te", "6c", 0, 0, 0.2907]], "relaxed_in": "r²SCAN+rVV10", "starting_structure": "a calculated one from the Materials Project"}, "values": {"binding_energy_from_the_fermi_level_eV": 444.03, "binding_energy_shift_eV": 0.13, "initial_state_part_eV": 0.09, "screening_part_eV": 0.03, "binding_energy_from_the_fermi_level_by_site_eV": {"In1": 444.05, "In2": 444.02}, "binding_energy_shift_by_site_eV": {"In1": 0.15, "In2": 0.12}, "initial_state_part_by_site_eV": {"In1": 0.13, "In2": 0.07}, "screening_part_by_site_eV": {"In1": 0.01, "In2": 0.05}, "counted_from": "the Fermi level", "reference_counted_from": "the Fermi level"}, "ground_state": {"method": "r²SCAN+rVV10", "program": "our DFT code", "energy_above_hull_meV_per_atom": 23, "magnetic_order": "none"}, "run_times": {"this_property": ["VASP, r²SCAN ground state with its core levels, 2 runs: 42 s (1 atom, 20×20×20 k-mesh) and 64 s (7 atoms, 432 k-points) on 16 vCPUs.", "VASP, r²SCAN ΔSCF core-level binding energy from a ground state and a core-hole run, 3 runs: from 4.8 min (27 atoms, 75 k-points) to 2.3 h (112 atoms, 2×2×2 k-mesh) on 16 vCPUs (AMD EPYC), summing to 3.0 h.", "Together these used 49 vCPU-hours.", "Its runs, timed or not, include those on its reference."]}}